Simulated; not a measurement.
{"material": "amorphous Hf₀.₆Zr₀.₄O₂ on monolayer MoS₂", "family": "amorphous insulators on monolayer channels", "design": {"channel": "MoS2", "host": "Hf", "guest": "Zr", "share": 0.4, "nitrogen": 0}, "what": "one periodic stack of amorphous Hf₀.₆Zr₀.₄O₂ and monolayer MoS₂, with two interfaces", "formula": "Hf21Mo12Zr14H8O74S24", "method": "A stack is periodic, with one perfect trigonal prismatic sheet of 12 formula units between the two faces of a film of the insulator. The film was melted and quenched alone by the learned potential PET-MAD, with every mass set to 25 u, and four hydrogens on each face, which extra anions balance (two H₂O in an oxide). Restraints kept it within 21 Å, the anions apart, and each hydrogen on an anion near its face. That potential, with D3's dispersion, laid the sheet on the film and set the stack's height. Then r²SCAN+rVV10 relaxed its atoms for up to about eight steps at Γ, and r²SCAN at one other k-point lined up the sheet and the film's middle by the potentials at their atoms. The insulator's edges are medians over 6 cells of the glass alone, which PET-MAD quenched and r²SCAN relaxed. They are from PBE0 with 1/ε∞ of exact exchange, in one snapshot of PET-MAD's zero-point and 300 K vibrations. The sheet is cut from the 2H crystal, as r²SCAN+rVV10 relaxes that. Its edges are the free sheet's in HSE06, each moved as spin–orbit coupling moves r²SCAN's. The code is our DFT code, but for the crystal, the spin–orbit shifts and the glass's ε∞, which are VASP's.", "check_against_measurements": {"summary": "This method failed its check, against 20 barriers for holes by photoemission on MoS₂ and WS₂ of one or more layers. A change of insulator was 1.31 eV off (root mean square), where 0.5 was allowed and predicting no change gives 1.28. The values were 1.0 eV off, and the worst, one each of TiO₂ and ZnO, 2.5 eV. Three changes of channel on silica were 0.95 eV off, against 0.57. Six conduction edges by internal photoemission were from 0.4 eV too low to 1.4 eV too high. These figures are from before hydrogen was tethered to the anions in the melt. The channel's gap, which the barrier for electrons subtracts, is unchecked, as are the density, the permittivity and the bonds.", "properties": {}}, "caveats": ["The barriers rest on the dipoles of the film's faces, which the potential and the assumed amount of hydrogen set, and the standard errors leave that out. The potential feels no long-range field, and nothing keeps a film unpolarised. So a stack's barriers are for the film's middle, between faces whose own can differ by 2 eV. An insulator that is grown on a sheet may meet it quite differently, and its screening of the sheet's gap isn't included.", "A stack has a gap if r²SCAN gives it over 0.3 eV at its one k-point. The others are averaged in, and the mean is unsound if they are the majority.", "By our own rule, a cell is partly crystallised if its cations' strongest Bragg peak is over half a perfect crystal's. Glassy ones have 0.15 to 0.4 of it, and some lie between.", "The hybrid's gaps of these glasses can miss those of real films by about 2 eV either way. Silica's is 9.9 eV against a measured 8.9 (Afanas'ev and Stesmans, 2000).", "The quick quench leaves defects in some films, such as molecules of water, or silicon with under four anions."], "against_photoemission": "This very pair wasn't compared. In the check's Hf₀.₆₄Al₀.₃₆O₁.₈₂ on multilayer MoS₂, the barrier for holes is 0.34 eV below one group's measured value. In the check's HfO₂ on multilayer MoS₂, the barrier for holes is 0.19 eV above the median of 2 series of measurements (whose values span 0.2 eV). This design may miss by another amount.", "this_stack": {"electron_barrier_ev": 1.662, "hole_barrier_ev": 2.047, "r2scan_gap_at_one_k_point_ev": 2.12}, "mean_of_all_stacks": {"electron_barrier_ev": 2.072, "hole_barrier_ev": 1.637, "percent_with_a_gap": 100.0}, "partly_crystallised": false, "strongest_bragg_peak_of_the_cations": 0.49, "closest_pair_across_without_hydrogen": {"atoms": "S–O", "angstrom": 2.86}, "hydrogens_on_no_anion": 0, "oxygens_with_two_or_more_hydrogens": 1, "quench_ps": 13.8, "structure_from_learned_potential": {"lattice_angstrom": [[11.0, 0.0, 0.0], [-5.5, 9.526, 0.0], [0.0, 0.0, 24.701]], "sites_fractional": [["Mo", 0.1611, 0.6636, 0.073], ["S", 0.8283, 0.3306, 0.0106], ["S", 0.8282, 0.3316, 0.1367], ["Mo", 0.3281, 0.9977, 0.0732], ["S", 0.9939, 0.6637, 0.0102], ["S", 0.9929, 0.6626, 0.1354], ["Mo", 0.1614, 0.1652, 0.0731], ["S", 0.8276, 0.8311, 0.0105], ["S", 0.8281, 0.8311, 0.1363], ["Mo", 0.3283, 0.4979, 0.0732], ["S", 0.9942, 0.1648, 0.0105], ["S", 0.9948, 0.1647, 0.1363], ["Mo", 0.4961, 0.8312, 0.0727], ["S", 0.1609, 0.497, 0.0103], ["S", 0.1616, 0.4982, 0.1364], ["Mo", 0.4951, 0.3325, 0.0738], ["S", 0.1613, 0.9978, 0.0102], ["S", 0.161, 0.9986, 0.1357], ["Mo", 0.6613, 0.6643, 0.0734], ["S", 0.3289, 0.3316, 0.0103], ["S", 0.328, 0.3316, 0.1362], ["Mo", 0.8277, 0.9977, 0.0735], ["S", 0.4955, 0.6643, 0.0101], ["S", 0.495, 0.665, 0.136], ["Mo", 0.6623, 0.1643, 0.0739], ["S", 0.3284, 0.8314, 0.01], ["S", 0.3299, 0.831, 0.1351], ["Mo", 0.8267, 0.4965, 0.0731], ["S", 0.4956, 0.1663, 0.0119], ["S", 0.4943, 0.1647, 0.1365], ["Mo", 0.9939, 0.8306, 0.0732], ["S", 0.6609, 0.4978, 0.0105], ["S", 0.6617, 0.4984, 0.1364], ["Mo", 0.9946, 0.331, 0.0737], ["S", 0.6623, 0.9985, 0.0103], ["S", 0.6609, 0.9968, 0.1363], ["O", 0.2301, 0.4975, 0.5372], ["O", 0.3409, 0.0314, 0.4194], ["O", 0.0869, 0.8857, 0.7232], ["O", 0.1536, 0.5972, 0.7547], ["Hf", 0.0435, 0.2392, 0.4195], ["Hf", 0.9534, 0.8574, 0.6657], ["O", 0.8224, 0.3695, 0.5919], ["Hf", 0.8776, 0.8403, 0.4343], ["O", 0.2128, 0.0553, 0.551], ["O", 0.9755, 0.917, 0.5079], ["Hf", 0.7589, 0.5069, 0.6223], ["Zr", 0.2909, 0.9945, 0.7234], ["O", 0.0088, 0.7567, 0.455], ["O", 0.3154, 0.9836, 0.6402], ["Zr", 0.1052, 0.8395, 0.5319], ["O", 0.7022, 0.771, 0.4915], ["Zr", 0.6717, 0.9416, 0.4752], ["O", 0.4659, 0.7427, 0.4518], ["Hf", 0.014, 0.5845, 0.434], ["O", 0.7446, 0.6991, 0.6432], ["O", 0.2868, 0.1781, 0.6818], ["O", 0.9308, 0.5489, 0.3611], ["O", 0.6884, 0.3308, 0.3208], ["Hf", 0.1269, 0.2426, 0.6695], ["O", 0.2976, 0.711, 0.6023], ["O", 0.4914, 0.489, 0.4621], ["O", 0.4722, 0.5589, 0.569], ["O", 0.9992, 0.9134, 0.3712], ["Zr", 0.0285, 0.0937, 0.5468], ["O", 0.3703, 0.8572, 0.7064], ["Hf", 0.827, 0.1104, 0.721], ["O", 0.8644, 0.3071, 0.7386], ["Zr", 0.546, 0.1311, 0.8165], ["Hf", 0.3321, 0.7507, 0.7845], ["O", 0.4708, 0.2868, 0.5285], ["Zr", 0.3697, 0.8274, 0.3854], ["O", 0.7368, 0.1485, 0.3688], ["O", 0.1185, 0.4357, 0.6495], ["O", 0.5418, 0.5077, 0.3348], ["O", 0.5319, 0.9902, 0.4326], ["Hf", 0.6235, 0.7264, 0.7149], ["O", 0.036, 0.0447, 0.6301], ["O", 0.2225, 0.6823, 0.4347], ["O", 0.027, 0.3994, 0.4549], ["O", 0.5006, 0.0953, 0.8927], ["O", 0.7189, 0.5723, 0.5515], ["Zr", 0.3225, 0.7134, 0.514], ["Zr", 0.6595, 0.7433, 0.5718], ["Zr", 0.7359, 0.5297, 0.3371], ["O", 0.6623, 0.0424, 0.7825], ["O", 0.4768, 0.7551, 0.3436], ["O", 0.9028, 0.5707, 0.6797], ["Hf", 0.758, 0.1409, 0.591], ["O", 0.1527, 0.8135, 0.2338], ["O", 0.6881, 0.1225, 0.5095], ["O", 0.1941, 0.8164, 0.3441], ["O", 0.3864, 0.1866, 0.3299], ["Zr", 0.6585, 0.46, 0.4817], ["O", 0.2542, 0.296, 0.5927], ["O", 0.589, 0.2719, 0.4399], ["Hf", 0.3298, 0.3477, 0.3336], ["O", 0.9125, 0.1871, 0.6492], ["Hf", 0.8658, 0.2941, 0.3063], ["O", 0.4444, 0.1969, 0.7611], ["Hf", 0.4483, 0.9024, 0.6309], ["O", 0.795, 0.9741, 0.5657], ["O", 0.5324, 0.8445, 0.5485], ["O", 0.3219, 0.9012, 0.517], ["O", 0.783, 0.1101, 0.2703], ["Hf", 0.2076, 0.0148, 0.3641], ["O", 0.7088, 0.3178, 0.8188], ["O", 0.6072, 0.549, 0.7399], ["O", 0.3483, 0.9415, 0.7967], ["O", 0.8099, 0.9027, 0.7142], ["O", 0.7091, 0.8568, 0.392], ["O", 0.5162, 0.7308, 0.6493], ["Hf", 0.6681, 0.9638, 0.3274], ["O", 0.849, 0.4669, 0.4851], ["Zr", 0.368, 0.169, 0.6036], ["O", 0.3346, 0.433, 0.6917], ["O", 0.999, 0.7775, 0.6008], ["O", 0.1781, 0.1857, 0.3788], ["O", 0.651, 0.0312, 0.659], ["O", 0.5244, 0.1044, 0.582], ["O", 0.2537, 0.3526, 0.2639], ["Hf", 0.0075, 0.4789, 0.7049], ["Hf", 0.5227, 0.6334, 0.3993], ["Hf", 0.4657, 0.3618, 0.7157], ["O", 0.7495, 0.8573, 0.2729], ["O", 0.9589, 0.2372, 0.5503], ["Hf", 0.4923, 0.1004, 0.4964], ["O", 0.8531, 0.6674, 0.2831], ["O", 0.0182, 0.301, 0.3475], ["O", 0.7349, 0.6151, 0.4135], ["Zr", 0.326, 0.549, 0.6234], ["O", 0.0305, 0.1768, 0.7377], ["O", 0.3214, 0.4795, 0.3855], ["O", 0.4928, 0.9872, 0.3251], ["Zr", 0.0402, 0.6714, 0.2873], ["Hf", 0.5505, 0.1636, 0.3686], ["Hf", 0.3389, 0.3864, 0.5181], ["O", 0.5167, 0.7621, 0.7697], ["O", 0.562, 0.3599, 0.6471], ["O", 0.3188, 0.7105, 0.8614], ["O", 0.1626, 0.2375, 0.4855], ["O", 0.9862, 0.4791, 0.2646], ["Zr", 0.9913, 0.4273, 0.5349], ["O", 0.0998, 0.6417, 0.5264], ["O", 0.8914, 0.0559, 0.4518], ["H", 0.2404, 0.8832, 0.2188], ["H", 0.8029, 0.9232, 0.2445], ["H", 0.1916, 0.3864, 0.2537], ["H", 0.7866, 0.793, 0.2774], ["H", 0.5494, 0.1546, 0.923], ["H", 0.323, 0.751, 0.8961], ["H", 0.6109, 0.9382, 0.7826], ["H", 0.7853, 0.3427, 0.7931]]}, "structure_after_r2scan": {"lattice_angstrom": [[11.0, 0.0, 0.0], [-5.5, 9.526, 0.0], [0.0, 0.0, 24.701]], "sites_fractional": [["Mo", 0.1847, 0.6459, 0.0833], ["S", 0.8515, 0.3121, 0.0201], ["S", 0.8507, 0.3119, 0.1467], ["Mo", 0.3513, 0.9789, 0.083], ["S", 0.0178, 0.6455, 0.0199], ["S", 0.0163, 0.6451, 0.1458], ["Mo", 0.1852, 0.1465, 0.0827], ["S", 0.8515, 0.8124, 0.0199], ["S", 0.8522, 0.813, 0.1462], ["Mo", 0.3517, 0.4791, 0.0833], ["S", 0.0181, 0.1467, 0.0199], ["S", 0.0185, 0.1457, 0.1465], ["Mo", 0.5187, 0.8121, 0.0822], ["S", 0.1846, 0.479, 0.0202], ["S", 0.1851, 0.4798, 0.1465], ["Mo", 0.5182, 0.3129, 0.0834], ["S", 0.1851, 0.9795, 0.0195], ["S", 0.1853, 0.981, 0.1458], ["Mo", 0.6849, 0.6457, 0.0833], ["S", 0.3522, 0.3132, 0.0198], ["S", 0.3516, 0.3122, 0.1463], ["Mo", 0.8517, 0.9794, 0.083], ["S", 0.5184, 0.6447, 0.0196], ["S", 0.5184, 0.6461, 0.1464], ["Mo", 0.6852, 0.1455, 0.0834], ["S", 0.3509, 0.812, 0.0195], ["S", 0.3538, 0.8127, 0.1454], ["Mo", 0.8508, 0.4785, 0.0832], ["S", 0.519, 0.1466, 0.0207], ["S", 0.5178, 0.1453, 0.1466], ["Mo", 0.0186, 0.8131, 0.083], ["S", 0.6846, 0.479, 0.02], ["S", 0.6846, 0.4791, 0.1468], ["Mo", 0.0179, 0.3126, 0.0835], ["S", 0.6856, 0.9797, 0.0195], ["S", 0.6841, 0.9778, 0.146], ["O", 0.2189, 0.5002, 0.533], ["O", 0.3323, 0.0382, 0.4188], ["O", 0.0783, 0.8923, 0.719], ["O", 0.1446, 0.5996, 0.7477], ["Hf", 0.0343, 0.2444, 0.4167], ["Hf", 0.9449, 0.8634, 0.6617], ["O", 0.8144, 0.3756, 0.5897], ["Hf", 0.8711, 0.8453, 0.4326], ["O", 0.208, 0.0628, 0.5459], ["O", 0.9634, 0.9171, 0.5071], ["Hf", 0.747, 0.5115, 0.6193], ["Zr", 0.2821, 0.0009, 0.7197], ["O", 0.0076, 0.7666, 0.4515], ["O", 0.3051, 0.9892, 0.6362], ["Zr", 0.0996, 0.8454, 0.5292], ["O", 0.692, 0.7758, 0.4872], ["Zr", 0.6636, 0.9486, 0.4721], ["O", 0.4595, 0.7517, 0.4485], ["Hf", 0.0075, 0.5906, 0.4315], ["O", 0.7368, 0.7047, 0.639], ["O", 0.2773, 0.1836, 0.6784], ["O", 0.9299, 0.5597, 0.3577], ["O", 0.6861, 0.34, 0.3187], ["Hf", 0.1156, 0.247, 0.6656], ["O", 0.2888, 0.7144, 0.5988], ["O", 0.4848, 0.4947, 0.4579], ["O", 0.4612, 0.5689, 0.5628], ["O", 0.993, 0.9269, 0.3701], ["Zr", 0.0195, 0.0988, 0.5421], ["O", 0.361, 0.8624, 0.7018], ["Hf", 0.8163, 0.1162, 0.7176], ["O", 0.8534, 0.3132, 0.7326], ["Zr", 0.532, 0.1353, 0.8155], ["Hf", 0.3218, 0.7539, 0.7785], ["O", 0.464, 0.2952, 0.5254], ["Zr", 0.3616, 0.8355, 0.3832], ["O", 0.7316, 0.1535, 0.3658], ["O", 0.1065, 0.4396, 0.6432], ["O", 0.5389, 0.5161, 0.3328], ["O", 0.5259, 0.9993, 0.4286], ["Hf", 0.6158, 0.7323, 0.7107], ["O", 0.0286, 0.0502, 0.6253], ["O", 0.2153, 0.6849, 0.4313], ["O", 0.0169, 0.4036, 0.4518], ["O", 0.4763, 0.1051, 0.8907], ["O", 0.7079, 0.5768, 0.5484], ["Zr", 0.3151, 0.7164, 0.511], ["Zr", 0.6506, 0.7497, 0.5681], ["Zr", 0.7335, 0.5397, 0.3334], ["O", 0.6517, 0.0486, 0.7795], ["O", 0.4691, 0.7632, 0.3411], ["O", 0.8919, 0.5788, 0.6762], ["Hf", 0.7488, 0.1452, 0.5875], ["O", 0.1871, 0.8087, 0.2348], ["O", 0.6792, 0.1285, 0.5061], ["O", 0.188, 0.8284, 0.342], ["O", 0.3817, 0.1944, 0.3285], ["Zr", 0.6518, 0.4659, 0.4783], ["O", 0.2484, 0.3038, 0.5892], ["O", 0.5823, 0.278, 0.4369], ["Hf", 0.326, 0.3578, 0.3313], ["O", 0.9026, 0.1897, 0.6452], ["Hf", 0.859, 0.2966, 0.303], ["O", 0.4369, 0.203, 0.7578], ["Hf", 0.4378, 0.9076, 0.6265], ["O", 0.7853, 0.9787, 0.5619], ["O", 0.5245, 0.8518, 0.5453], ["O", 0.3162, 0.9047, 0.5136], ["O", 0.7746, 0.1128, 0.2673], ["Hf", 0.2018, 0.0246, 0.3631], ["O", 0.7012, 0.3163, 0.817], ["O", 0.599, 0.5537, 0.7346], ["O", 0.3398, 0.9458, 0.792], ["O", 0.8012, 0.9092, 0.7098], ["O", 0.7026, 0.8643, 0.3891], ["O", 0.5086, 0.7343, 0.645], ["Hf", 0.6594, 0.9681, 0.3249], ["O", 0.8422, 0.4749, 0.4827], ["Zr", 0.3593, 0.1759, 0.6005], ["O", 0.3224, 0.4374, 0.6881], ["O", 0.9943, 0.784, 0.5979], ["O", 0.1752, 0.1977, 0.3768], ["O", 0.6405, 0.0357, 0.6552], ["O", 0.5142, 0.1104, 0.5784], ["O", 0.2512, 0.3646, 0.2615], ["Hf", 0.996, 0.4841, 0.6986], ["Hf", 0.517, 0.6423, 0.3967], ["Hf", 0.4543, 0.3666, 0.7129], ["O", 0.7472, 0.8645, 0.2713], ["O", 0.9488, 0.2411, 0.5464], ["Hf", 0.4827, 0.1061, 0.4932], ["O", 0.8547, 0.6774, 0.2794], ["O", 0.0119, 0.3051, 0.3441], ["O", 0.7329, 0.6224, 0.4105], ["Zr", 0.3167, 0.552, 0.6199], ["O", 0.0207, 0.1827, 0.7338], ["O", 0.3166, 0.49, 0.3823], ["O", 0.4854, 0.9953, 0.3223], ["Zr", 0.0381, 0.6736, 0.2837], ["Hf", 0.5459, 0.1724, 0.3654], ["Hf", 0.3328, 0.3921, 0.5142], ["O", 0.5058, 0.7643, 0.7646], ["O", 0.5507, 0.3647, 0.644], ["O", 0.3055, 0.7111, 0.8549], ["O", 0.155, 0.2442, 0.4821], ["O", 0.9804, 0.4811, 0.2621], ["Zr", 0.9849, 0.4329, 0.5328], ["O", 0.0928, 0.6476, 0.5226], ["O", 0.8855, 0.061, 0.4507], ["H", 0.2797, 0.8813, 0.2451], ["H", 0.7994, 0.9337, 0.2436], ["H", 0.1914, 0.4012, 0.2512], ["H", 0.788, 0.8029, 0.2747], ["H", 0.5149, 0.1484, 0.925], ["H", 0.3067, 0.7392, 0.8916], ["H", 0.6022, 0.945, 0.7792], ["H", 0.7769, 0.3459, 0.7907]]}, "definitions": "The barrier for holes is the channel's valence edge less the insulator's, and that for electrons is the insulator's conduction edge less the channel's. By our own rule, the glass's valence edge passes over one filled level for every 20 anions, which in oxides usually puts it 0.2 to 0.7 eV under the highest, and with nitrogen can put it further. Its conduction edge passes over up to as many empty levels that are spread over fewer than ten atoms.", "run_times": ["r²SCAN and HSE06 on the channel in our DFT code, 2 runs (3 to 12 atoms): 8 to 30 s each on 16 vCPUs (AMD EPYC, Intel Xeon).", "melt, quench and vibrations of the glass with PET-MAD, 6 runs (99 atoms): 1,323 to 3,395 s each on 4 vCPUs (AMD EPYC, Intel Xeon).", "r²SCAN relaxation of the glass in our DFT code, 6 runs (99 atoms): 97 to 280 s each on 16 vCPUs (AMD EPYC, Intel Xeon).", "levels of the glass in our DFT code, once with HSE06 and twice with dielectric-dependent PBE0, 6 runs (99 atoms): 339 to 911 s each on 16 vCPUs (AMD EPYC, Intel Xeon).", "melt and quench of the film with PET-MAD, 16 runs (117 atoms): 685 to 2,008 s each on 4 vCPUs (AMD EPYC, Intel Xeon).", "relaxation of the sheet on the film with PET-MAD and D3, 16 runs (153 atoms): 316 to 652 s each on 4 vCPUs (AMD EPYC, Intel Xeon).", "r²SCAN+rVV10 relaxation of the stack in our DFT code, 16 runs (153 atoms): 73 to 204 s each on 16 vCPUs (AMD EPYC, Intel Xeon)."]}